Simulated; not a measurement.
{"formula": "Ba2CuTeO6", "space_group": "C2/m", "property": "the optical frequencies, with the atoms that move in each", "method": {"name": "lattice dynamics at Γ, starting from the crystal as relaxed in LDA", "program": "our DFT code", "run_in": "LDA", "as_run": ["Our DFT code calculated the vibrations at Γ by perturbation theory in LDA, for the relaxed crystal, in its magnetic order and averaged over that order's domains."], "in_general": "The harmonic frequencies at the zone centre of the primitive cell are calculated in the ground state's own method and magnetic order, for a metal or an insulator. They leave out the longitudinal shift, anharmonicity and the rest of the zone, so they can't show that a crystal is stable. Against 15 or more crystals' measurements, r²SCAN's and HSE06's highest frequency was typically 2 or 3% off, more if soft. Our DFT code gives the force constants, or VASP the forces on displaced atoms, from which our own scripts take them. The scripts impose the crystal's symmetry and the acoustic sum rule, and find the modes."}, "notes": ["Our DFT code calculated the vibrations at Γ by perturbation theory in LDA, for the relaxed crystal, in its magnetic order and averaged over that order's domains."], "structure": {"cell": {"a": 10.05, "b": 5.623, "c": 10.046, "beta": 108.14}, "sites": [["Ba", "4i", 0.1303, 0, 0.3719], ["Ba", "4i", 0.2775, 0, 0.8486], ["Cu", "4i", 0.4103, 0, 0.2151], ["Te", "2a", 0, 0, 0], ["Te", "2d", 0, 0.5, 0.5], ["O", "4i", 0.1975, 0, 0.0992], ["O", "4i", 0.3599, 0, 0.5922], ["O", "8j", 0.0231, 0.2425, 0.8713], ["O", "8j", 0.1053, 0.2685, 0.6353]], "relaxed_in": "LDA", "starting_structure": "a calculated one from the Open Quantum Materials Database"}, "values": {"lowest_optical_vibration_at_Γ_in_cm⁻¹": 34, "highest_vibration_at_Γ_without_the_longitudinal_shift_in_cm⁻¹": 670}, "notes_on_the_results": {"notes": ["Optical vibrations at Γ in cm⁻¹, each with the element that has the largest share of its kinetic energy: 34 (60% O), 59 (51% O), 71 (60% Ba), 78 (83% O), 83 (92% Ba), 84 (53% Ba), 88 (83% Ba), 92 (90% Ba), 100 (57% Ba), 113 (69% Ba), 116 (93% Ba), 124 (50% O), 124 (92% Ba), 124 (52% Ba), 124 (55% Ba), 137 (42% Ba), 145 (74% O), 147 (34% Te), 162 (33% Te), 174 (83% Cu), 175 (100% O), 190 (68% O), 198 (63% O), 201 (39% Te), 224 (98% O), 229 (93% O), 229 (89% O), 251 (68% Cu), 251 (45% Cu), 251 (62% Cu), 273 (67% O), 305 (98% O), 312 (65% O), 318 (78% O), 321 (54% O), 326 (100% O), 336 (52% O), 350 (99% O), 366 (99% O), 369 (73% O), 373 (73% O), 379 (98% O), 380 (100% O), 403 (82% O), 449 (95% O), 554 (99% O), 568 (100% O), 575 (86% O), 580 (100% O), 592 (88% O), 606 (98% O), 613 (93% O), 614 (87% O), 642 (91% O), 660 (100% O), 667 (98% O), 670 (89% O). In a polar crystal these are the transverse frequencies.", "Each element's frequency in cm⁻¹, if one of its atoms moved in every primitive cell, all in step, with the other atoms held, as a root mean square over sites and directions: Ba 104, Cu 225, Te 294 and O 414. The root mean square of all the frequencies at Γ, with the three acoustic ones as zero, is 345 cm⁻¹."]}, "run_times": {"this_calculation": ["Our DFT code, LDA DFPT Γ-point phonons with their ground state (40 atoms, 80 k-points, spin-polarised): 11 h on 16 vCPUs (AMD EPYC)."]}}